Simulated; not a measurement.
{"material": "I-42m Zr₃GeO₈(101) on P-6m2 WN(0001)", "what": "A dielectric film's permittivity, and the inverse capacitance of its ideal interface, calculated in r²SCAN+rVV10", "check_against_measurements": "The interface capacitance from this method failed its check against measurements, so it is only an ideal, abrupt interface's and shouldn't be taken for a real device's. On six measured capacitors it did worse than guessing, being about 60 m²/F too low for two of amorphous Al₂O₃, for which sapphire stood in, and from 7 too low to 9 too high for the others. The permittivities were far better than guessing, but also missed the bars that were set beforehand: the static one through a few crystals with soft modes, and the electronic one narrowly.", "cell": {"method": "Both lattices are from r²SCAN+rVV10 in VASP, and the electrode is strained to fit the film. This is the pair's smallest fit, whose faces needn't be those that would grow. The learned potential PET-MAD, with D3's dispersion, relaxed 96 placings and chose the endings and how the two lie. r²SCAN+rVV10 in our DFT code then relaxed the stack to 0.01 eV/Å, within any symmetry that it nearly had, and with the electrode's last 3 Å held where that potential left it. The DFT runs have no spin. It wasn't searched for unstable modes, and nothing tests whether the two would react.", "film": {"bulk_lattice_lengths_A": [5.009, 5.009, 10.454], "atoms": 120, "thickness_between_outer_atoms_A": 22.1, "plane_at_the_interface_before_relaxing": "2 Zr and 2 O"}, "electrode": {"bulk_lattice_lengths_A": [2.845, 2.845, 2.888], "atoms": 64, "thickness_between_outer_atoms_A": 10.7, "plane_at_the_interface_before_relaxing": "8 W", "strain_in_the_plane": "+1.9% and +1.7%"}, "shortest_distance_across": "1.93 Å, from the electrode's W to the film's O"}, "definitions": "The permittivity is along the film's normal. For a film of thickness t, 1/C per area is t/(ε ε₀) plus this one interface's inverse capacitance, and a capacitor's other interface adds its own. t counts from where the film would begin if all its atoms had the density of its middle, and each Å by which that plane is moved into the film adds 11.29/ε m²/F. A negative value only means that the film acts thinner than t. The added oxide thickness is the same quantity in Å of SiO₂. The electrode's imperfect screening is included. A small part of that, the Fermi level's rise within its bands, was worked out from its levels outside the program. Here t counts from 0.64 Å above the electrode's highest atom. Our DFT code's own output counts t from the input's dielectric_boundary, midway between the two sides, and lacks that small part, so it prints another value.", "with_relaxed_ions": {"method": "r²SCAN+rVV10, on 5×3 k-points with 0.15 eV of Gaussian smearing. A charged sheet over the film draws in 3×10¹² electrons per cm², and the values come from a straight line through the potential's change in the film. The ions relax in its field, at 0 K, with the film free along its normal and in shear but clamped in its plane. Constant forces cancel those that the first relaxation left.", "program": "Our DFT code (PAW, 500 eV)", "known_error": "The permittivity was a median of 4% from measurements at room temperature, on 39 crystals, but four of the five measured above 30 came out 18 to 110% too high. The inverse capacitance failed its check, and in trials on about 40 stacks a thicker film, a tighter relaxation or an electrode's finer k-mesh moved it by up to 0.8 m²/F, but for one that then fell into another structure.", "warnings": ["Some of these results are doubtful; see the notes after them."], "errors_from_the_lines_bend_and_any_leak_alone": {"permittivity": 0.5, "inverse_capacitance_m2_per_F": 0.08}, "static_permittivity": 26.4, "inverse_interface_capacitance_m2_per_F": 0.2, "added_oxide_thickness_A": 0.1, "notes_on_the_results": {"warnings": ["The gate stack's results may be inaccurate because the permittivity varies by 1.7% near the middle of the film. Use a thicker film of one material."]}}, "with_frozen_ions": {"method": "r²SCAN+rVV10, on 5×3 k-points with 0.15 eV of Gaussian smearing. A charged sheet over the film draws in 3×10¹² electrons per cm², and the values come from a straight line through the potential's change in the film. The ions are frozen.", "program": "Our DFT code (PAW, 500 eV)", "known_error": "The permittivity was 5% too high on average, against 36 measured crystals. This inverse capacitance wasn't compared with measurements. A k-mesh twice as fine moved it by up to 0.3 m²/F on ten electrodes. VASP repeated it within 0.5 on five of the six stacks that had a value in both codes.", "errors_from_the_lines_bend_and_any_leak_alone": {"permittivity": 0.01, "inverse_capacitance_m2_per_F": 0.08}, "electronic_permittivity": 4.86, "inverse_interface_capacitance_m2_per_F": -1.7, "added_oxide_thickness_A": -0.6}, "bulk_crystal": {"method": "The dielectric response of the film's bulk crystal in r²SCAN+rVV10, along the film's normal, at 0 K and in a fixed cell", "program": "our DFT code", "known_error": "Against measurements, the electronic value was 5% too high on average (41 crystals). The static one was a median of 5% off (43), but up to 60% too high where a mode is soft, and over three times too high in rutile.", "pressure_at_this_lattice_GPa": -0.3, "static_permittivity": 24.4, "electronic_permittivity": 4.86}, "structure": {"about": "As relaxed above. The first 120 atoms are the film's.", "cell_in_the_plane_A": [[5.009, 0.0], [0.0, 11.592]], "symbols": "O Zr O O Zr O O Ge O O Zr O O Zr O O Zr O O Ge O O Zr O O Zr O O Zr O O Ge O O Zr O O Zr O O Zr O O Ge O O Zr O O Zr O O Zr O O Ge O O Zr O O Zr O O Zr O O Ge O O Zr O O Zr O O Zr O O Ge O O Zr O O Zr O O Zr O O Ge O O Zr O O Zr O O Zr O O Ge O O Zr O O Zr O O Zr O O Ge O O Zr O N W N W N W N W N W N W N W N W N W N W N W N W N W N W N W N W N W N W N W N W N W N W N W N W N W N W N W N W N W N W N W N W", "positions_A": "3.75 5.30 39.69; 0.05 0.97 39.05; 0.71 2.81 39.37; 3.45 2.39 38.38; 4.74 4.21 38.34; 1.33 5.54 37.87; 1.18 0.83 37.41; 2.37 2.11 37.03; 1.24 3.34 36.47; 3.79 4.15 36.47; 2.26 5.42 35.94; 3.38 1.59 35.69; 0.72 1.14 34.90; -0.23 3.08 34.80; 0.74 5.01 34.64; 3.31 4.52 33.95; 2.26 0.73 33.66; 3.77 2.02 33.19; 1.18 2.87 33.10; 2.27 4.16 32.55; 1.20 5.47 32.00; 1.28 0.53 31.88; -0.25 1.81 31.42; 3.33 3.79 31.19; 0.74 3.32 30.46; -0.24 5.24 30.30; 3.25 1.39 30.10; 0.83 0.93 29.37; 2.24 2.89 29.15; 3.78 4.16 28.68; 1.20 5.02 28.61; -0.24 0.54 28.01; 3.71 1.85 27.44; 1.29 2.71 27.35; -0.27 3.97 26.90; 0.83 0.17 26.65; 0.75 5.48 25.97; 2.27 1.63 25.74; 3.26 3.55 25.55; 0.84 3.11 24.84; 2.23 5.07 24.63; 1.27 0.56 24.16; 3.68 1.42 24.00; -0.24 2.71 23.49; 3.74 4.03 22.87; 1.31 4.91 22.79; 2.29 0.33 22.38; 0.84 2.34 22.13; 3.18 1.85 21.30; 2.31 3.87 21.21; 3.30 5.74 20.93; 0.90 5.38 20.24; -0.12 1.46 20.21; 1.16 2.97 19.68; 3.77 3.54 19.39; 0.14 4.56 18.83; 1.36 0.63 18.86; 3.90 0.91 18.49; 2.41 2.38 18.02; 1.57 4.34 17.73; 1.24 11.08 39.69; 2.56 6.77 39.04; 3.21 8.61 39.36; 0.94 8.19 38.37; 2.23 10.02 38.34; 3.83 11.33 37.87; 3.68 6.64 37.40; -0.14 7.92 37.02; 3.75 9.14 36.45; 1.28 9.95 36.45; 4.76 11.22 35.94; 0.88 7.39 35.68; 3.23 6.94 34.89; 2.28 8.88 34.79; 3.24 10.81 34.63; 0.81 10.33 33.93; -0.23 6.52 33.67; 1.26 7.83 33.18; 3.69 8.67 33.08; -0.24 9.97 32.54; 3.71 11.27 31.97; 3.78 6.31 31.91; 2.28 7.61 31.42; 0.83 9.60 31.17; 3.25 9.12 30.44; 2.27 11.05 30.27; 0.74 7.17 30.14; 3.33 6.69 29.42; -0.22 8.69 29.17; 1.28 9.98 28.67; 3.70 10.84 28.57; 2.26 6.32 28.05; 1.19 7.62 27.50; 3.78 8.47 27.41; 2.29 9.77 26.90; 3.33 5.93 26.68; 3.25 11.29 25.92; -0.24 7.39 25.80; 0.73 9.33 25.65; 3.31 8.83 24.95; -0.20 10.84 24.66; 3.80 6.29 24.17; 1.20 7.17 24.11; 2.25 8.49 23.56; 1.16 9.76 23.02; 3.73 10.59 22.96; 4.72 6.16 22.35; 3.34 8.06 22.23; 0.76 7.67 21.44; 4.70 9.53 21.31; 0.63 11.47 21.24; 3.18 10.84 20.54; 2.17 7.22 20.03; 3.73 8.40 19.70; 1.03 9.37 19.49; 2.17 10.69 19.10; 4.39 5.91 17.88; 1.85 7.27 17.92; -0.10 7.98 18.03; 2.94 10.27 17.57; 0.18 10.15 6.00; 1.85 10.14 7.10; 0.18 10.14 8.65; 1.86 10.13 9.99; 0.19 10.12 11.39; 1.85 10.12 12.79; 0.26 10.18 14.09; 2.00 10.30 15.70; 0.18 1.45 6.00; 1.85 1.45 7.10; 0.18 1.45 8.65; 1.85 1.46 9.98; 0.17 1.48 11.38; 1.83 1.43 12.80; 0.14 1.44 14.05; 1.74 1.36 15.50; 2.68 0.00 6.00; 4.36 11.59 7.10; 2.69 11.59 8.65; 4.36 11.59 10.00; 2.68 11.59 11.38; 4.36 11.58 12.83; 2.67 11.53 14.06; 4.31 0.37 16.68; 0.18 4.35 6.00; 1.85 4.35 7.10; 0.18 4.35 8.65; 1.86 4.35 10.02; 0.18 4.36 11.43; 1.84 4.37 12.86; 0.19 4.38 14.25; 1.79 4.35 15.74; 2.68 2.90 6.00; 4.36 2.90 7.10; 2.69 2.90 8.65; 4.35 2.91 10.00; 2.68 2.90 11.42; 4.34 2.94 12.85; 2.61 2.95 14.23; 4.26 2.75 15.58; 0.18 7.25 6.00; 1.85 7.24 7.10; 0.18 7.24 8.65; 1.86 7.24 10.02; 0.19 7.25 11.45; 1.87 7.23 12.89; 0.22 7.20 14.33; 1.94 7.32 15.81; 2.68 5.80 6.00; 4.36 5.80 7.10; 2.69 5.79 8.65; 4.36 5.80 10.02; 2.69 5.80 11.45; 4.36 5.80 12.88; 2.69 5.80 14.34; 4.36 5.79 15.77; 2.68 8.70 6.00; 4.36 8.69 7.10; 2.69 8.69 8.65; 4.36 8.68 10.00; 2.70 8.66 11.42; 4.38 8.71 12.84; 2.67 8.69 14.25; 4.48 8.80 15.54"}, "notes_on_the_results": {"warnings": ["At the interface, 1 W of the electrode's atoms lost at least half of their bonds within it."]}, "run_times": ["structure search with the learned potential PET-MAD and D3 (184 atoms): 690 s on 16 vCPUs (AMD EPYC).", "r²SCAN+rVV10 relaxation of the stack in our DFT code (184 atoms): 757 s on 32 vCPUs (AMD EPYC).", "r²SCAN+rVV10 gating of the stack with frozen ions in our DFT code (184 atoms): 788 s on 32 vCPUs (AMD EPYC).", "r²SCAN+rVV10 gating of the stack with relaxed ions in our DFT code (184 atoms): 2,327 s on 60 vCPUs (AMD EPYC).", "r²SCAN+rVV10 dielectric response of the bulk crystal in our DFT code (12 atoms): 71 s on 16 vCPUs (AMD EPYC)."]}